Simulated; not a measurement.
{"formula": "TmAu2", "space_group": "I4/mmm", "property": "surface energy and work function", "of": {"face": "(1 0 1)", "termination": "Au, with Tm at 1.14 Å beneath it as cut"}, "method": {"name": "r²SCAN on a slab", "program": "our DFT code", "known_error": "In our r²SCAN tests, work functions were 0.2 eV too low on average and up to 0.7 (37 faces of 16 crystals), and five elements' mean surface energies within 21% of measurement; compounds' are untested."}, "notes": ["The surface stress is rough: in our test on one face of a metal, it went from 0.8 to 1.9 N/m with the mesh and the thickness.", "The slab is bare and stoichiometric. A learned potential (PET-OMat) chose its cut and starting positions, from which r²SCAN relaxed it. A reconstruction may have been missed, and no other thickness was tried.", "The values leave out spin–orbit coupling.", "The remaining notes are on the crystal's structure and ground state.", "Tm is calculated as trivalent, with its 4f electrons held in the core, so their moment and levels are left out. Its PAW file is pslibrary's, regenerated with an added f projector that was set by agreement with VASP.", "The ground state's values with spin–orbit coupling are our DFT code's without it, plus the changes that VASP finds in r²SCAN, since our DFT code can't add it with our PAW files that hold 4f electrons in the core."], "structure": {"cell": {"a": 3.67, "c": 8.91}, "sites": [["Tm", "2a", 0, 0, 0], ["Au", "4e", 0, 0, 0.3356]], "relaxed_in": "r²SCAN", "starting_structure": "a measured one from the Crystallography Open Database", "slab": {"atoms": 15, "thickness_A": 17.0, "surface_cell": {"a": 3.67, "b": 5.16, "gamma": 110.8}}}, "values": {"surface_energy_J_per_m2": 1.53, "work_function_eV": 4.55, "tensile_surface_stress_averaged_over_directions_N_per_m": 0.3, "outer_atoms_move_out_from_slab_middle_A": {"Au": -0.12}}, "ground_state": {"method": "r²SCAN", "program": "our DFT code", "energy_above_hull_meV_per_atom": 0, "magnetic_order_without_4f_moments": "none"}, "notes_on_the_results": {"notes": ["The cut breaks 22.6 Tm–Au (2.98 Å), 17.0 Au–Au (2.93 to 3.01 Å) and 5.7 Tm–Tm (3.67 Å) bonds per nm², for the two new faces together."]}, "run_times": {"this_property": ["The learned potential PET-OMat, first guess at the structure, which DFT may not use (3 atoms): 10 s on 4 vCPUs (AMD EPYC).", "The learned potential PET-OMat, screening and relaxations of candidate slabs, 3 runs (at most 112 atoms): from 20 s (1 face) to 68 s (12 faces) on 16 vCPUs (AMD EPYC), summing to 1.8 min.", "Our DFT code, r²SCAN relaxation in a fixed cell, 3 runs (cell with vacuum): from 15 s (18 atoms, 49 k-points, 3 steps) to 30 s (15 atoms, 100 k-points, 5 steps) on 16 vCPUs (AMD EPYC), summing to 60 s.", "Our DFT code, r²SCAN single point, 2 runs (cell with vacuum): 24 s (15 atoms, 225 k-points) and 65 s (18 atoms, 121 k-points) on 16 vCPUs.", "Our DFT code, r²SCAN single point, 4 runs: from 16 s (3 atoms, 15×15×15 k-mesh) to 46 s (3 atoms, 4,500 k-points) on 4 vCPUs (AMD EPYC), summing to 2.2 min.", "Together these used 78 vCPU-minutes.", "These runs were for 3 cuts of its faces together."]}}